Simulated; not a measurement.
{"formula": "Rb5SiO4(OH)", "space_group": "C2/m", "property": "infrared spectrum", "method": {"name": "r²SCAN, from the harmonic vibrations at Γ and the Born charges", "program": "dft", "known_error": "In our tests of r²SCAN on 200 measured infrared and Raman lines of 41 crystals, half of the frequencies were within 1.6% and nine in ten within 7%, soft ones worst, but no intensity was compared with a measurement."}, "notes": ["By symmetry, the optical modes are 19Ag + 17Bg, seen in Raman spectra alone; and 13Au + 20Bu, seen in infrared spectra alone.", "Only a few kinds of bond are examined in naming a mode's motion, so it may also stretch others.", "The lines are at their harmonic, transverse frequencies. Stability away from Γ wasn't calculated. Intensities are areas, averaged over directions and for a mole of the formula as it's written. A relative one has the largest as 100, and is null where symmetry forbids the line. Brackets give the direction of the field that is absorbed. Only the main shares of the kinetic energy are given.", "Harmonic stretches of bonds to H lie several per cent above the real ones.", "The remaining notes are on the crystal's structure and ground state.", "The gap in r²SCAN is typically 20 to 30% too narrow, by our tests."], "caution": "Some of these results are doubtful; see the notes after them.", "values": {"infrared_active_lines": 33, "strongest_line_cm-1": 855, "its_intensity_km_per_mol": 736, "total_intensity_km_per_mol": 4241, "highest_polar_longitudinal_frequency_cm-1": 3784, "lines": [{"frequency_cm-1": 37, "symmetry": "Bg", "relative_intensity": null, "raman_active": true, "kinetic_energy": "Rb 80%"}, {"frequency_cm-1": 48, "symmetry": "Ag", "relative_intensity": null, "raman_active": true, "kinetic_energy": "Rb 97%"}, {"frequency_cm-1": 50, "symmetry": "Bu (⊥ b)", "relative_intensity": 0, "raman_active": false, "kinetic_energy": "Rb 93%"}, {"frequency_cm-1": 56, "symmetry": "Bg", "relative_intensity": null, "raman_active": true, "kinetic_energy": "Rb 97%"}, {"frequency_cm-1": 58, "symmetry": "Au (∥ b)", "relative_intensity": 0, "raman_active": false, "kinetic_energy": "Rb 94%"}, {"frequency_cm-1": 60, "symmetry": "Bu (⊥ b)", "relative_intensity": 0, "raman_active": false, "kinetic_energy": "Rb 91%"}, {"frequency_cm-1": 63, "symmetry": "Ag", "relative_intensity": null, "raman_active": true, "kinetic_energy": "Rb 99%"}, {"frequency_cm-1": 65, "symmetry": "Bu (⊥ b)", "relative_intensity": 2, "raman_active": false, "kinetic_energy": "Rb 95%"}, {"frequency_cm-1": 68, "symmetry": "Bg", "relative_intensity": null, "raman_active": true, "kinetic_energy": "Rb 91%"}, {"frequency_cm-1": 80, "symmetry": "Au (∥ b)", "relative_intensity": 0, "raman_active": false, "kinetic_energy": "Rb 95%"}, {"frequency_cm-1": 80, "symmetry": "Bg", "relative_intensity": null, "raman_active": true, "kinetic_energy": "Rb 94%"}, {"frequency_cm-1": 81, "symmetry": "Ag", "relative_intensity": null, "raman_active": true, "kinetic_energy": "Rb 97%"}, {"frequency_cm-1": 82, "symmetry": "Bu (⊥ b)", "relative_intensity": 0, "raman_active": false, "kinetic_energy": "Rb 97%"}, {"frequency_cm-1": 89, "symmetry": "Ag", "relative_intensity": null, "raman_active": true, "kinetic_energy": "Rb 88%"}, {"frequency_cm-1": 90, "symmetry": "Bg", "relative_intensity": null, "raman_active": true, "kinetic_energy": "Rb 87%"}, {"frequency_cm-1": 92, "symmetry": "Ag", "relative_intensity": null, "raman_active": true, "kinetic_energy": "Rb 89%"}, {"frequency_cm-1": 93, "symmetry": "Au (∥ b)", "relative_intensity": 3, "raman_active": false, "kinetic_energy": "Rb 90%"}, {"frequency_cm-1": 98, "symmetry": "Ag", "relative_intensity": null, "raman_active": true, "kinetic_energy": "Rb 84%"}, {"frequency_cm-1": 100, "symmetry": "Bg", "relative_intensity": null, "raman_active": true, "kinetic_energy": "Rb 92%"}, {"frequency_cm-1": 102, "symmetry": "Bu (⊥ b)", "relative_intensity": 1, "raman_active": false, "kinetic_energy": "Rb 96%"}, {"frequency_cm-1": 104, "symmetry": "Au (∥ b)", "relative_intensity": 2, "raman_active": false, "kinetic_energy": "Rb 95%"}, {"frequency_cm-1": 105, "symmetry": "Au (∥ b)", "relative_intensity": 0, "raman_active": false, "kinetic_energy": "Rb 85%"}, {"frequency_cm-1": 105, "symmetry": "Ag", "relative_intensity": null, "raman_active": true, "kinetic_energy": "Rb 96%"}, {"frequency_cm-1": 107, "symmetry": "Bu (⊥ b)", "relative_intensity": 2, "raman_active": false, "kinetic_energy": "Rb 87%"}, {"frequency_cm-1": 111, "symmetry": "Bg", "relative_intensity": null, "raman_active": true, "kinetic_energy": "Rb 76%, O 22%"}, {"frequency_cm-1": 113, "symmetry": "Bu (⊥ b)", "relative_intensity": 1, "raman_active": false, "kinetic_energy": "Rb 97%"}, {"frequency_cm-1": 116, "symmetry": "Ag", "relative_intensity": null, "raman_active": true, "kinetic_energy": "Rb 95%"}, {"frequency_cm-1": 136, "symmetry": "Bu (⊥ b)", "relative_intensity": 39, "raman_active": false, "kinetic_energy": "O 67%, Rb 23%"}, {"frequency_cm-1": 137, "symmetry": "Bg", "relative_intensity": null, "raman_active": true, "kinetic_energy": "O 66%, Rb 31%", "motion": "turns SiO₄ groups"}, {"frequency_cm-1": 138, "symmetry": "Au (∥ b)", "relative_intensity": 34, "raman_active": false, "kinetic_energy": "O 59%, Rb 29%"}, {"frequency_cm-1": 143, "symmetry": "Bu (⊥ b)", "relative_intensity": 22, "raman_active": false, "kinetic_energy": "O 92%", "motion": "shifts OH groups"}, {"frequency_cm-1": 145, "symmetry": "Bg", "relative_intensity": null, "raman_active": true, "kinetic_energy": "O 59%, Rb 31%"}, {"frequency_cm-1": 153, "symmetry": "Au (∥ b)", "relative_intensity": 7, "raman_active": false, "kinetic_energy": "O 80%, Rb 17%", "motion": "turns SiO₄ groups"}, {"frequency_cm-1": 156, "symmetry": "Ag", "relative_intensity": null, "raman_active": true, "kinetic_energy": "O 79%, Rb 15%", "motion": "turns SiO₄ groups"}, {"frequency_cm-1": 157, "symmetry": "Bu (⊥ b)", "relative_intensity": 30, "raman_active": false, "kinetic_energy": "O 67%, Rb 20%"}, {"frequency_cm-1": 166, "symmetry": "Bg", "relative_intensity": null, "raman_active": true, "kinetic_energy": "O 91%", "motion": "shifts OH groups"}, {"frequency_cm-1": 170, "symmetry": "Ag", "relative_intensity": null, "raman_active": true, "kinetic_energy": "O 62%, Rb 23%"}, {"frequency_cm-1": 171, "symmetry": "Bg", "relative_intensity": null, "raman_active": true, "kinetic_energy": "O 88%", "motion": "turns SiO₄ groups"}, {"frequency_cm-1": 173, "symmetry": "Au (∥ b)", "relative_intensity": 0, "raman_active": false, "kinetic_energy": "O 93%", "motion": "turns SiO₄ groups"}, {"frequency_cm-1": 188, "symmetry": "Bu (⊥ b)", "relative_intensity": 35, "raman_active": false, "kinetic_energy": "O 67%, Rb 19%"}, {"frequency_cm-1": 195, "symmetry": "Au (∥ b)", "relative_intensity": 10, "raman_active": false, "kinetic_energy": "O 86%", "motion": "shifts OH groups"}, {"frequency_cm-1": 209, "symmetry": "Bu (⊥ b)", "relative_intensity": 4, "raman_active": false, "kinetic_energy": "O 80%", "motion": "shifts OH groups"}, {"frequency_cm-1": 209, "symmetry": "Bg", "relative_intensity": null, "raman_active": true, "kinetic_energy": "O 96%", "motion": "shifts OH groups"}, {"frequency_cm-1": 209, "symmetry": "Ag", "relative_intensity": null, "raman_active": true, "kinetic_energy": "O 72%"}, {"frequency_cm-1": 212, "symmetry": "Ag", "relative_intensity": null, "raman_active": true, "kinetic_energy": "O 77%, Si 16%"}, {"frequency_cm-1": 342, "symmetry": "Bu (⊥ b)", "relative_intensity": 0, "raman_active": false, "kinetic_energy": "O 98%", "motion": "bends SiO₄ groups"}, {"frequency_cm-1": 344, "symmetry": "Ag", "relative_intensity": null, "raman_active": true, "kinetic_energy": "O 100%", "motion": "bends SiO₄ groups"}, {"frequency_cm-1": 358, "symmetry": "Bg", "relative_intensity": null, "raman_active": true, "kinetic_energy": "O 98%", "motion": "bends SiO₄ groups"}, {"frequency_cm-1": 372, "symmetry": "Au (∥ b)", "relative_intensity": 0, "raman_active": false, "kinetic_energy": "O 100%", "motion": "bends SiO₄ groups"}, {"frequency_cm-1": 456, "symmetry": "Bg", "relative_intensity": null, "raman_active": true, "kinetic_energy": "H 71%, O 21%", "motion": "turns OH groups"}, {"frequency_cm-1": 469, "symmetry": "Bu (⊥ b)", "relative_intensity": 40, "raman_active": false, "kinetic_energy": "O 44%, H 38%, Si 19%", "motion": "bends SiO₄ groups"}, {"frequency_cm-1": 481, "symmetry": "Au (∥ b)", "relative_intensity": 12, "raman_active": false, "kinetic_energy": "O 75%, Si 25%", "motion": "bends SiO₄ groups"}, {"frequency_cm-1": 483, "symmetry": "Bg", "relative_intensity": null, "raman_active": true, "kinetic_energy": "O 59%, H 23%, Si 17%", "motion": "bends SiO₄ groups"}, {"frequency_cm-1": 483, "symmetry": "Bu (⊥ b)", "relative_intensity": 15, "raman_active": false, "kinetic_energy": "O 69%, Si 21%", "motion": "bends SiO₄ groups"}, {"frequency_cm-1": 488, "symmetry": "Ag", "relative_intensity": null, "raman_active": true, "kinetic_energy": "O 77%, Si 22%", "motion": "bends SiO₄ groups"}, {"frequency_cm-1": 491, "symmetry": "Ag", "relative_intensity": null, "raman_active": true, "kinetic_energy": "O 82%, Si 18%", "motion": "bends SiO₄ groups"}, {"frequency_cm-1": 506, "symmetry": "Bu (⊥ b)", "relative_intensity": 8, "raman_active": false, "kinetic_energy": "H 50%, O 43%"}, {"frequency_cm-1": 533, "symmetry": "Bu (⊥ b)", "relative_intensity": 9, "raman_active": false, "kinetic_energy": "H 93%", "motion": "turns OH groups"}, {"frequency_cm-1": 549, "symmetry": "Bg", "relative_intensity": null, "raman_active": true, "kinetic_energy": "H 96%", "motion": "turns OH groups"}, {"frequency_cm-1": 778, "symmetry": "Bu (⊥ b)", "relative_intensity": 0, "raman_active": false, "kinetic_energy": "O 99%", "motion": "stretches Si–O symmetrically"}, {"frequency_cm-1": 778, "symmetry": "Ag", "relative_intensity": null, "raman_active": true, "kinetic_energy": "O 100%", "motion": "stretches Si–O symmetrically"}, {"frequency_cm-1": 829, "symmetry": "Bg", "relative_intensity": null, "raman_active": true, "kinetic_energy": "O 52%, Si 48%", "motion": "stretches Si–O antisymmetrically"}, {"frequency_cm-1": 831, "symmetry": "Au (∥ b)", "relative_intensity": 99, "raman_active": false, "kinetic_energy": "O 52%, Si 48%", "motion": "stretches Si–O antisymmetrically"}, {"frequency_cm-1": 841, "symmetry": "Bu (⊥ b)", "relative_intensity": 97, "raman_active": false, "kinetic_energy": "O 51%, Si 48%", "motion": "stretches Si–O antisymmetrically"}, {"frequency_cm-1": 847, "symmetry": "Ag", "relative_intensity": null, "raman_active": true, "kinetic_energy": "O 51%, Si 49%", "motion": "stretches Si–O antisymmetrically"}, {"frequency_cm-1": 855, "symmetry": "Bu (⊥ b)", "relative_intensity": 100, "raman_active": false, "kinetic_energy": "O 52%, Si 47%", "motion": "stretches Si–O antisymmetrically"}, {"frequency_cm-1": 885, "symmetry": "Ag", "relative_intensity": null, "raman_active": true, "kinetic_energy": "O 53%, Si 47%", "motion": "stretches Si–O antisymmetrically"}, {"frequency_cm-1": 3784, "symmetry": "Au (∥ b)", "relative_intensity": 0, "raman_active": false, "kinetic_energy": "H 94%", "motion": "stretches O–H"}, {"frequency_cm-1": 3785, "symmetry": "Ag", "relative_intensity": null, "raman_active": true, "kinetic_energy": "H 94%", "motion": "stretches O–H"}]}, "structure": {"cell": {"a": 7.381, "b": 10.773, "c": 11.957, "beta": 106.26}, "sites": [["Rb", "4g", 0, 0.1924, 0], ["Rb", "4i", 0.2311, 0, 0.4694], ["Rb", "4i", 0.2874, 0, 0.8969], ["Rb", "8j", 0.1526, 0.2598, 0.3017], ["H", "4h", 0, 0.2879, 0.5], ["Si", "4i", 0.3294, 0, 0.1957], ["O", "4h", 0, 0.1985, 0.5], ["O", "4i", 0.1084, 0, 0.2019], ["O", "4i", 0.4783, 0, 0.3276], ["O", "8j", 0.1303, 0.3753, 0.875]], "relaxed_in": "r²SCAN", "starting_structure": "a calculated one from the Materials Project"}, "ground_state": {"method": "r²SCAN", "program": "dft", "energy_above_hull_meV_per_atom": 0, "magnetic_order": "none"}, "notes_on_the_results": {"notes": ["The second strongest line, at 831 cm⁻¹, is 99% as strong as the strongest, so a small error could make them change places.", "The Born charges, as means over directions and each element's atoms, are 1.20 for Rb, 0.23 for H, 2.63 for Si and −1.77 for O. A line's dipole needn't follow from the mean Born charges, since their principal values run from 0.93 to 1.44 for Rb and from −2.50 to −1.08 for O."]}, "run_times": {"this_property": ["r²SCAN DFPT Γ-point phonons, permittivity and Born charges with their ground state (24 atoms, 24 k-points, further k-points of its own for the field's response): 49 s on 16 vCPUs (AMD EPYC)."]}}